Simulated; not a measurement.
{"formula": "NaCaSiO3(OH)", "space_group": "P2_1", "property": "electronic permittivity and Born charges", "method": {"name": "HSE06 perturbation theory, with the ions held, on the structure from r²SCAN", "program": "dft", "known_error": "In our tests of HSE06 on 19 crystals without moments, the electronic permittivity was typically 2% from the measured one, and at worst 35% too low, but no tested crystal was molecular or hydrogen-bonded."}, "notes": ["The indices and the reflectance, at normal incidence, hold well below the gap and above the vibrations, and the polarisability is by Clausius and Mossotti's relation. A single permittivity is a mean over directions, and the single index and the reflectance follow from the mean electronic permittivity. The principal indices are listed lowest first, and the birefringence is their spread.", "Tensors have x along a and y in the plane of a and b, and a Born tensor is that of the atom at its site's listed position, with a row for each direction of the field. An element's sites are numbered in the structure's order.", "The structure's stability wasn't tested in HSE06.", "The remaining notes are on the crystal's structure and ground state.", "The gap in r²SCAN is typically 20 to 30% too narrow, by our tests."], "values": {"electronic_permittivity": 2.55, "refractive_index": 1.6, "principal_refractive_indices": [1.581, 1.59, 1.622], "birefringence": 0.041, "reflectance_below_the_gap": 0.053, "electronic_polarisability_Å3_per_formula_unit": 7.55, "electronic_permittivity_tensor": [[2.54, 0, 0.06], [0, 2.53, 0], [0.06, 0, 2.59]], "born_charges_e": [{"site": "Na", "mean": 1.09, "tensor": [[1.1, 0, 0], [0, 1.06, -0.01], [0, 0, 1.12]]}, {"site": "Ca", "mean": 2.36, "tensor": [[2.25, 0.26, -0.07], [0, 2.42, -0.01], [-0.05, -0.05, 2.4]]}, {"site": "H", "mean": 0.77, "tensor": [[0.68, -0.32, 0.62], [-0.43, 0.57, -0.63], [0.5, -0.41, 1.07]]}, {"site": "Si", "mean": 2.94, "tensor": [[3.06, 0.07, 0.13], [0.06, 2.87, -0.08], [0.2, -0.08, 2.88]]}, {"site": "O1", "mean": -1.83, "tensor": [[-2.15, 0.05, -0.56], [0.05, -1.62, 0.02], [-0.58, 0.04, -1.72]]}, {"site": "O2", "mean": -1.81, "tensor": [[-1.38, 0.01, 0.05], [0, -1.66, 0.01], [-0.03, 0.04, -2.39]]}, {"site": "O3", "mean": -1.85, "tensor": [[-1.9, -0.53, 0], [-0.64, -1.88, -0.02], [0.05, 0.03, -1.78]]}, {"site": "O4", "mean": -1.67, "tensor": [[-1.65, 0.55, -0.16], [0.65, -1.78, 0.18], [-0.09, 0.07, -1.59]]}]}, "structure": {"cell": {"a": 5.4, "b": 7.033, "c": 5.453, "beta": 116.46}, "sites": [["Na", "2a", 0.1376, 0, 0.2572], ["Ca", "2a", 0.504, 0.2516, -0.007], ["H", "2a", 0.4603, 0.268, 0.4639], ["Si", "2a", 0.1566, 0.5116, 0.3737], ["O", "2a", 0.1755, 0.0024, 0.802], ["O", "2a", 0.2651, 0.5047, 0.7032], ["O", "2a", 0.2885, 0.6928, 0.2884], ["O", "2a", 0.2888, 0.315, 0.2948]], "relaxed_in": "r²SCAN", "starting_structure": "a measured one from the Crystallography Open Database"}, "ground_state": {"method": "r²SCAN", "program": "dft", "energy_above_hull_meV_per_atom": 0, "magnetic_order": "none"}, "run_times": {"this_property": ["HSE06 single point (16 atoms, 16 k-points): 10 s on 16 vCPUs (AMD EPYC).", "HSE06 DFPT permittivity and Born charges with their ground state (16 atoms, 16 k-points, further k-points of its own for the field's response): 43 s on 16 vCPUs (AMD EPYC).", "Together these used 14 vCPU-minutes."]}}